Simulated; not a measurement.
{"material": "amorphous SiO₂/largely crystalline HfO₂ with an oxide layer of 75% Ta and 25% Lu", "family": "dipole layers between amorphous silica and largely crystalline hafnia", "design": {"dopant": "Lu", "codopant": "Ta", "share": 75}, "added_cations_1e14_per_cm2": {"Lu": 1.81, "Ta": 5.44}, "method": "Learned potentials made this structure. NEP89 quenched the two films, and PET-MAD relaxed them, and then, with every mass set to 25 u, melted the middle of the stack at 5000 K, held it at 3200 K for 4.5 ps, cooled it to 1400 K in 9 ps and then to 100 K, and relaxed it. r²SCAN at 500 eV (PAW, Γ point, dipole correction) then relaxed it for up to 12 steps, towards 0.12 eV/Å. Atoms tagged 0 stayed where the potentials put them, and those tagged 2 moved as one body. The undoped stacks' and crystalline oxides' values were calculated beforehand in the DFT code, with the same PAW files. A threshold shift is the vacuum step of a blank, which is the same stack with a layer of HfO₂, less this stack's.", "check_against_measurements": "This method missed its check: for six elements, differences between mean shifts were 0.32 V off, where 0.25 was allowed and predicting no change gives 0.44. That supports a large change's direction, and not its size. The other quantities are unchecked. No measured shift was compared for Lu.", "limits": "There is no silicon channel, gate metal or fixed charge, and the layer was put at the interface by hand. The potentials have no explicit long-range electrostatics. PET-MAD's energies favour large dipoles more than r²SCAN's do, so it probably exaggerates differences between layers. The slab's free faces can set its gap. The melt's height is fixed by an assumed volume for each oxide, which the added thickness mostly repeats.", "note": "This is one small glass. Its step scatters from glass to glass by 0.6 to 1.2 V, depending on the layer, so only the mean of many is a prediction. A state's shares are as the DFT code divides it among the atoms, and another division would give other shares.", "zero_of_the_shifts": "The blank only adds HfO₂ to HfO₂, which should shift nothing, yet its vacuum step lies 0.26 ± 0.05 V from that of the stack with no layer, for an unknown cause. So the zero of these shifts is unsure by about that much, and those from the blank were mostly more negative than the measured ones.", "threshold_shift_of_all_cells_V": {"mean": 0.035, "standard_error": 0.078, "cells": 127, "mean_from_the_stack_with_no_layer": 0.296}, "r2SCAN": {"vacuum_step_hafnia_less_silica_eV": -1.587, "slab_gap_eV": 3.022, "highest_filled_state_shares": {"O": 0.9, "Si": 0.01, "Hf": 0.02, "Ta": 0.02, "Lu": 0.06}, "lowest_empty_state_shares": {"O": 0.37, "Si": 0.0, "Hf": 0.08, "Ta": 0.55, "Lu": 0.0}, "threshold_shift_V": 0.062, "largest_force_left_eV_per_angstrom": 0.082, "dopants": {"Lu": {"effective_coordination_number": 4.97, "oxygen_bond_angstrom": 2.16, "share_of_its_oxygens_on_Si": 0.33, "share_of_its_oxygens_on_Hf": 0.44}, "Ta": {"effective_coordination_number": 4.9, "oxygen_bond_angstrom": 1.937, "share_of_its_oxygens_on_Si": 0.19, "share_of_its_oxygens_on_Hf": 0.67}}, "Si_O_Si_bridges": 43, "oxygens_on_one_Si": 10, "O_O_bonds": 0}, "structure_from_the_learned_potentials": {"cell_angstrom": [10.5, 10.5, 30.0], "elements": "O Si Si O O O Si O O O O Si O Si Si O Si Si O O O Si Si O O O O O O O O O Si O O O Si Si O O O Si O O O O Si O Si O Si O O O O Si O O Si Si O O Si Si O O Si O Si O O O Hf O O Hf O O Hf O O O Hf Hf Hf O O Hf O O Hf O O Hf O O O Hf O O O O O O Hf Hf O O O O O O O O O O O Hf Hf O O O O O O Hf Hf O O Hf O O Hf Hf Hf O O O O Hf O Hf Hf Hf Ta Ta Ta O O O O O O O Ta O Ta O O O O Lu Lu O Ta O O O O O", "tags": "11011110011110101111101110110111100101000000001100000110011111001001000012212211222112212211122211111112211121121222122111212212221122222111122111111111111111111111111111", "positions_angstrom": [[1.47, 2.772, 10.066], [1.767, 8.08, 9.638], [0.545, 3.571, 9.048], [9.241, 8.65, 18.876], [10.267, 4.691, 9.988], [5.864, 6.998, 14.644], [4.37, 2.027, 11.616], [4.433, 6.752, 5.461], [5.133, 9.379, 5.957], [9.684, 1.108, 10.708], [4.852, 5.487, 9.676], [0.249, 5.847, 11.042], [7.314, 10.032, 14.606], [8.955, 9.348, 7.097], [3.437, 8.884, 14.681], [5.259, 4.156, 5.517], [8.731, 7.603, 11.254], [9.467, 6.685, 16.107], [9.127, 7.718, 14.934], [4.888, 1.655, 10.113], [6.714, 4.839, 12.786], [8.358, 6.497, 8.351], [3.707, 9.648, 11.63], [4.764, 9.411, 15.573], [3.245, 3.158, 11.826], [4.256, 7.725, 7.898], [8.479, 6.702, 9.931], [9.669, 6.494, 12.083], [6.817, 6.023, 8.275], [9.329, 0.834, 13.39], [9.183, 9.076, 10.705], [3.781, 8.862, 13.058], [5.685, 0.292, 9.704], [9.848, 2.943, 8.073], [9.446, 10.3, 8.311], [2.282, 9.796, 15.295], [4.066, 5.213, 5.895], [1.684, 3.402, 11.586], [5.896, 3.523, 7.927], [5.955, 1.586, 6.002], [10.474, 4.151, 5.784], [6.244, 3.152, 6.381], [1.408, 8.662, 8.134], [2.59, 8.597, 5.894], [10.284, 9.016, 6.172], [8.441, 7.936, 7.671], [6.941, 3.579, 11.81], [8.392, 2.93, 12.084], [6.064, 0.06, 6.615], [7.864, 3.404, 6.195], [1.165, 8.214, 6.601], [2.559, 4.74, 5.447], [1.379, 4.453, 7.95], [7.299, 0.292, 9.917], [3.614, 0.689, 12.136], [1.242, 4.994, 6.399], [0.971, 6.608, 6.43], [2.657, 6.73, 9.586], [9.585, 1.841, 12.169], [8.898, 10.44, 9.883], [5.022, 9.599, 10.633], [6.896, 4.027, 10.244], [9.262, 3.897, 6.859], [3.867, 6.323, 8.688], [2.453, 9.144, 10.669], [5.434, 0.229, 8.115], [4.122, 8.143, 6.3], [0.525, 7.288, 10.293], [6.134, 4.733, 8.988], [9.126, 5.378, 7.501], [7.634, 10.082, 6.458], [3.843, 5.244, 7.494], [0.342, 7.417, 19.285], [5.563, 7.615, 22.736], [5.562, 10.338, 22.543], [9.035, 4.81, 20.486], [9.062, 7.614, 22.735], [7.314, 5.128, 24.497], [0.244, 2.153, 18.995], [1.969, 1.981, 14.994], [9.065, 10.338, 22.543], [0.312, 2.688, 24.547], [9.062, 3.835, 24.124], [7.552, 7.403, 18.778], [7.374, 8.153, 14.174], [3.812, 5.129, 24.498], [9.061, 2.364, 22.735], [1.697, 0.798, 16.429], [3.812, 7.937, 24.55], [7.312, 2.687, 24.553], [9.069, 10.004, 20.414], [0.298, 0.937, 20.889], [8.069, 6.429, 16.944], [9.064, 9.084, 24.126], [0.313, 7.937, 24.549], [0.313, 10.379, 24.5], [3.899, 4.756, 14.063], [2.102, 4.708, 20.407], [2.8, 7.386, 14.933], [5.849, 0.898, 18.865], [7.294, 3.57, 20.752], [5.705, 6.46, 19.043], [7.386, 6.163, 20.884], [0.312, 5.129, 24.498], [2.063, 3.834, 24.124], [5.617, 4.965, 20.424], [1.992, 6.005, 18.859], [2.038, 8.535, 18.915], [7.312, 10.377, 24.5], [3.772, 1.02, 20.548], [3.956, 3.741, 20.583], [9.064, 5.088, 22.54], [2.256, 3.058, 19.039], [2.063, 10.337, 22.543], [5.563, 5.089, 22.542], [5.563, 2.364, 22.737], [0.311, 8.886, 20.772], [5.563, 3.835, 24.125], [7.312, 6.5, 23.024], [9.193, 6.131, 19.053], [2.014, 4.818, 16.104], [3.788, 8.943, 20.777], [2.063, 2.363, 22.735], [6.244, 4.194, 15.763], [3.813, 2.688, 24.55], [3.812, 1.248, 23.026], [5.474, 10.006, 20.414], [7.313, 7.936, 24.552], [2.062, 5.088, 22.541], [2.063, 9.084, 24.125], [8.926, 2.676, 15.259], [3.81, 6.202, 20.845], [0.312, 6.499, 23.023], [5.564, 9.085, 24.126], [0.311, 1.249, 23.025], [2.062, 7.615, 22.733], [3.812, 10.378, 24.501], [1.405, 0.535, 18.646], [8.593, 3.477, 18.627], [1.949, 10.039, 20.36], [8.904, 1.033, 19.047], [7.312, 1.249, 23.026], [3.812, 6.5, 23.024], [3.792, 7.483, 19.195], [8.652, 0.805, 15.244], [3.993, 2.264, 19.046], [2.216, 6.53, 16.508], [10.129, 0.165, 16.084], [0.436, 2.533, 17.092], [7.175, 8.934, 20.276], [7.512, 7.911, 12.246], [7.262, 0.967, 20.93], [7.013, 8.8, 17.265], [5.763, 2.526, 12.289], [5.575, 5.149, 14.317], [5.679, 3.359, 18.829], [7.305, 2.187, 19.384], [4.856, 9.218, 18.541], [3.668, 1.322, 17.456], [0.376, 6.166, 20.932], [3.84, 6.872, 17.284], [8.118, 4.149, 16.573], [0.629, 3.486, 15.165], [1.435, 5.013, 11.8], [5.806, 10.12, 17.019], [0.506, 2.679, 12.498], [9.748, 5.187, 15.571], [0.24, 3.687, 20.388], [0.33, 7.152, 16.978], [7.122, 1.035, 16.652]]}, "structure_after_r2SCAN": {"cell_angstrom": [10.5, 10.5, 30.0], "elements": "O Si Si O O O Si O O O O Si O Si Si O Si Si O O O Si Si O O O O O O O O O Si O O O Si Si O O O Si O O O O Si O Si O Si O O O O Si O O Si Si O O Si Si O O Si O Si O O O Hf O O Hf O O Hf O O O Hf Hf Hf O O Hf O O Hf O O Hf O O O Hf O O O O O O Hf Hf O O O O O O O O O O O Hf Hf O O O O O O Hf Hf O O Hf O O Hf Hf Hf O O O O Hf O Hf Hf Hf Ta Ta Ta O O O O O O O Ta O Ta O O O O Lu Lu O Ta O O O O O", "tags": "11011110011110101111101110110111100101000000001100000110011111001001000012212211222112212211122211111112211121121222122111212212221122222111122111111111111111111111111111", "positions_angstrom": [[1.495, 2.755, 10.025], [1.774, 8.076, 9.627], [0.545, 3.571, 9.048], [9.518, 8.454, 18.47], [10.276, 4.682, 9.997], [6.041, 6.961, 14.569], [4.434, 1.998, 11.63], [4.433, 6.752, 5.461], [5.133, 9.379, 5.957], [9.771, 1.082, 10.626], [4.857, 5.487, 9.679], [0.266, 5.834, 11.052], [7.242, 10.171, 14.788], [8.955, 9.348, 7.097], [3.569, 8.762, 14.435], [5.259, 4.156, 5.517], [8.738, 7.601, 11.27], [9.734, 6.686, 15.675], [9.341, 7.847, 14.639], [4.957, 1.656, 10.125], [6.902, 4.867, 12.682], [8.358, 6.497, 8.351], [3.789, 9.606, 11.52], [4.872, 9.288, 15.344], [3.266, 3.092, 11.79], [4.256, 7.725, 7.898], [8.46, 6.714, 9.94], [9.675, 6.478, 12.076], [6.817, 6.023, 8.275], [9.305, 0.707, 13.242], [9.204, 9.064, 10.697], [3.968, 8.7, 12.845], [5.739, 0.302, 9.681], [9.848, 2.943, 8.073], [9.446, 10.3, 8.311], [2.394, 9.736, 14.867], [4.066, 5.213, 5.895], [1.719, 3.359, 11.538], [5.896, 3.523, 7.927], [5.955, 1.586, 6.002], [10.474, 4.151, 5.784], [6.244, 3.152, 6.381], [1.408, 8.662, 8.134], [2.59, 8.597, 5.894], [10.284, 9.016, 6.172], [8.441, 7.936, 7.671], [7.012, 3.564, 11.75], [8.444, 2.871, 11.998], [6.064, 0.06, 6.615], [7.864, 3.404, 6.195], [1.165, 8.214, 6.601], [2.559, 4.74, 5.447], [1.379, 4.453, 7.95], [7.344, 0.314, 9.916], [3.743, 0.617, 12.127], [1.242, 4.994, 6.399], [0.971, 6.608, 6.43], [2.659, 6.722, 9.587], [9.618, 1.778, 12.082], [8.926, 10.417, 9.867], [5.083, 9.566, 10.523], [6.931, 3.996, 10.195], [9.262, 3.897, 6.859], [3.867, 6.323, 8.688], [2.482, 9.17, 10.608], [5.434, 0.229, 8.115], [4.122, 8.143, 6.3], [0.547, 7.275, 10.305], [6.134, 4.733, 8.988], [9.126, 5.378, 7.501], [7.634, 10.082, 6.458], [3.843, 5.244, 7.494], [0.608, 7.208, 18.863], [5.862, 7.352, 22.296], [5.861, 10.075, 22.102], [9.313, 4.567, 20.026], [9.362, 7.352, 22.294], [7.614, 4.866, 24.057], [0.576, 1.949, 18.599], [2.278, 1.959, 14.597], [9.364, 10.075, 22.102], [0.611, 2.425, 24.107], [9.362, 3.573, 23.684], [7.82, 7.246, 18.388], [7.453, 8.233, 14.234], [4.111, 4.866, 24.057], [9.36, 2.101, 22.294], [2.073, 0.772, 16.035], [4.111, 7.674, 24.109], [7.611, 2.424, 24.112], [9.382, 9.794, 20.0], [0.617, 0.693, 20.464], [8.313, 6.43, 16.491], [9.363, 8.822, 23.686], [0.612, 7.674, 24.108], [0.613, 10.117, 24.059], [4.086, 4.766, 13.838], [2.394, 4.502, 19.97], [2.921, 7.294, 14.722], [6.049, 0.671, 18.511], [7.596, 3.335, 20.236], [6.028, 6.222, 18.632], [7.688, 5.923, 20.467], [0.611, 4.867, 24.057], [2.362, 3.572, 23.683], [5.932, 4.69, 19.984], [2.209, 5.773, 18.393], [2.346, 8.282, 18.486], [7.612, 10.115, 24.059], [4.056, 0.795, 20.166], [4.252, 3.498, 20.188], [9.364, 4.826, 22.099], [2.577, 2.894, 18.596], [2.363, 10.075, 22.102], [5.862, 4.826, 22.101], [5.862, 2.101, 22.296], [0.618, 8.662, 20.339], [5.862, 3.573, 23.684], [7.611, 6.237, 22.583], [9.435, 5.909, 18.588], [2.244, 4.625, 15.755], [4.09, 8.7, 20.376], [2.362, 2.1, 22.294], [6.45, 4.099, 15.574], [4.112, 2.425, 24.11], [4.112, 0.986, 22.585], [5.76, 9.768, 20.011], [7.612, 7.674, 24.111], [2.361, 4.826, 22.1], [2.362, 8.822, 23.684], [9.176, 2.664, 15.026], [4.081, 5.956, 20.389], [0.611, 6.236, 22.583], [5.863, 8.822, 23.686], [0.61, 0.986, 22.584], [2.361, 7.352, 22.292], [4.112, 10.116, 24.06], [1.816, 0.373, 18.246], [8.943, 3.269, 18.189], [2.271, 9.794, 19.926], [9.283, 0.814, 18.65], [7.611, 0.986, 22.585], [4.111, 6.237, 22.583], [4.133, 7.265, 18.76], [8.863, 0.828, 15.149], [4.289, 2.056, 18.665], [2.447, 6.301, 16.252], [10.365, 0.131, 15.83], [0.771, 2.4, 16.718], [7.464, 8.714, 19.882], [7.562, 7.982, 12.306], [7.574, 0.742, 20.45], [7.275, 8.749, 16.912], [5.812, 2.562, 12.294], [5.746, 5.133, 14.191], [5.934, 3.128, 18.408], [7.635, 1.901, 18.826], [5.136, 9.001, 18.126], [4.059, 1.138, 16.991], [0.661, 5.932, 20.485], [4.155, 6.557, 16.901], [8.363, 4.183, 16.277], [0.839, 3.398, 14.798], [1.441, 4.959, 11.808], [6.05, 10.087, 16.653], [0.536, 2.61, 12.444], [9.979, 5.191, 15.113], [0.549, 3.462, 19.98], [0.568, 7.045, 16.612], [7.492, 1.186, 16.718]]}, "run_times": ["melt and quench of 2 cells with the learned potential PET-MAD, 64 runs (170 atoms): 3,289 to 6,056 s each on 4 vCPUs (AMD EPYC, Intel Xeon).", "r²SCAN relaxation, 127 runs (170 atoms): 133 to 1,243 s each on 16 vCPUs (AMD EPYC, Intel Xeon).", "HSE06 single point, 4 runs (170 atoms): 658 to 1,104 s each on 16 vCPUs (AMD EPYC, Intel Xeon)."]}